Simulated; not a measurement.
{"formula": "CuAuSb2", "space_group": "Amm2", "property": "relaxed structure and formation energy", "method": {"name": "r²SCAN", "program": "dft", "known_error": "On compounds other than oxides and halides in our tests, it missed measured formation enthalpies by 0.06 eV per atom and volumes by 1.6% on average. Its competing phases and elements may have used any of our builds. Put on one zero, their energies agreed within 0.13 meV per atom in nine of ten, but about one magnetic run in fifty ended in another state."}, "notes": ["A learned potential took the relaxation's first steps, and DFT finished it. No distortion of lower symmetry was looked for, except any that an order of spins or orbitals brings, so the crystal may be unstable against one.", "The values with spin–orbit coupling rest on a further run, with no atom moved. All the others leave it out.", "The hull is built from a list of measured and predicted phases of these elements, in the same method. Most of those were relaxed by a learned potential and then loosely by DFT, which in a few left the potential's cell as it was.", "In our tests the cohesive energies of 22 transition metals missed by 0.4 eV per atom on average, and a compound carries its elements' errors in proportion.", "The states at the Fermi level are averaged over about 0.1 eV.", "A label such as Sb1 counts that element's sites, in the structure's order.", "The formation energy is relative to fcc Cu, fcc Au and rhombohedral Sb.", "Our list of phases has no other structure of this formula, so none was compared."], "structure": {"cell": {"a": 4.622, "b": 4.955, "c": 8.118}, "sites": [["Cu", "2a", 0, 0, 0], ["Au", "2b", 0.5, 0, 0.1648], ["Sb", "2a", 0, 0, 0.3541], ["Sb", "2b", 0.5, 0, 0.827]], "relaxed_in": "r²SCAN", "before_relaxation": {"source": "a calculated one from the Alexandria database", "space_group": "Amm2", "cell": {"a": 4.684, "b": 4.922, "c": 8.343}, "sites": [["Cu", "2a", 0, 0, 0], ["Au", "2b", 0.5, 0, 0.1602], ["Sb", "2a", 0, 0, 0.3473], ["Sb", "2b", 0.5, 0, 0.829]]}}, "values": {"formation_energy_eV_per_atom": 0.045, "energy_above_hull_meV_per_atom": 89, "cohesive_energy_eV_per_atom": 3.06, "band_gap_eV": 0.0, "states_at_fermi_level_per_eV_per_atom": 0.29, "unenhanced_sommerfeld_coefficient_mJ_per_K2_per_mol_of_atoms": 0.68, "density_g_per_cm3": 9.0, "volume_Å3_per_atom": 23.24, "magnetic_order": "none", "formation_energy_with_spin_orbit_eV_per_atom": 0.037, "band_gap_with_spin_orbit_eV": 0.0, "states_at_fermi_level_with_spin_orbit_per_eV_per_atom": 0.28, "dimensions_of_bonding": 3, "is_polar": true, "nearest_neighbours_Å": {"Cu–Au": 2.67, "Cu–Sb": 2.7}, "neighbours": {"Cu": "2 Au at 2.67 Å and 5 Sb (2 at 2.70, 2 at 2.75 and 1 at 2.87 Å)", "Au": "2 Cu at 2.67 Å and 5 Sb (1 at 2.74, 2 at 2.78 and 2 at 2.81 Å)", "Sb1": "3 Cu (2 at 2.75 and 1 at 2.87 Å) and 2 Au at 2.78 Å", "Sb2": "2 Cu at 2.70 Å and 3 Au (1 at 2.74 and 2 at 2.81 Å)"}, "shortest_distances_of_other_pairs_Å": {"Sb–Sb": 3.4}, "lowest_mixture_of_other_formulas": [{"formula": "AuSb2", "space_group": "Pa-3", "share_of_atoms": 0.75, "formation_energy_eV_per_atom": -0.059, "structure_is_from": "the Materials Project"}, {"formula": "Cu", "share_of_atoms": 0.25}], "energy_above_that_mixture_meV_per_atom": 89}, "notes_on_the_results": {"notes": ["No lower state came from starting with parallel spins."]}, "run_times": {"relaxation_and_ground_state": ["The learned potential PET-MAD, first guess at the structure, which DFT may not use (4 atoms): 11 s on 4 vCPUs (Intel Xeon).", "r²SCAN single point, 4 runs (4 atoms): from 6 s (90 k-points, spin-polarised) to 9 s (360 k-points, spin-polarised, light settings) on 4 vCPUs (AMD EPYC), summing to 32 s.", "r²SCAN relaxation (4 atoms, 448 k-points, 7 steps): 20 s on 4 vCPUs (AMD EPYC).", "r²SCAN relaxation (4 atoms, 2,352 k-points, 6 steps): 22 s on 16 vCPUs (AMD EPYC).", "r²SCAN single point with band energies (4 atoms, 504 k-points, bands at 370 k-points): 16 s on 4 vCPUs (AMD EPYC).", "r²SCAN single point with density of states (4 atoms, 1,872 k-points): 11 s on 16 vCPUs (AMD EPYC).", "r²SCAN+SOC single point with density of states (4 atoms, 1,872 k-points): 34 s on 16 vCPUs (AMD EPYC).", "Together these used 23 vCPU-minutes."]}}